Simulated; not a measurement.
{"formula": "Fe2AuCl6", "space_group": "C2", "property": "Mössbauer parameters", "of": {"nucleus": "197Au"}, "method": {"name": "r²SCAN+rVV10", "program": "dft", "known_error": "Those of linear gold(I) were 11 to 38% too small, and those of square-planar gold(III) up to 1.9 mm/s off, most of all where the measured one is near zero. These runs use the DFT code's usual PAW data, as the ground state did."}, "notes": ["The hyperfine field rests on the calculated magnetic order, leaves out its orbital and dipolar parts, which can be as large, and isn't given as a value. It has hardly been tested at this nucleus, and may be several times off.", "Spin–orbit coupling is left out, which can move the gradients at and beside Au. In our tests it moved some heavy elements' by next to nothing, and Bi's in Bi₂Se₃ by over half.", "The gradients are those of the magnetic state, whose order, uneven filling of the orbitals or slight distortion can give a site a gradient or an asymmetry that the structure's symmetry forbids.", "The line was fitted to shifts from −1.47 to +2.45 mm/s, so one outside that range may be further off.", "The remaining notes are on the crystal's structure and ground state.", "In our tests on five chlorides and bromides, the gap in r²SCAN with a U was up to 1.5 eV too narrow.", "r²SCAN+U+rVV10 can choose the wrong magnetic order, or give one to a crystal that really has none.", "With a U, an order of the d orbitals can distort a crystal far more than it really does."], "caution": "Some of these results are doubtful; see the notes after them.", "structure": {"cell": {"a": 13.138, "b": 11.193, "c": 6.461, "beta": 101.48}, "sites": [["Fe", "4c", 0.1932, 0, 0.0559], ["Fe", "4c", 0.2181, 0.1813, 0.5524], ["Au", "2a", 0, 0.8207, 0], ["Au", "2b", 0, 0.35, 0.5], ["Cl", "4c", 0.112, 0.6672, 0.3457], ["Cl", "4c", 0.1301, 0.0162, 0.3565], ["Cl", "4c", 0.1333, 0.1588, 0.8546], ["Cl", "4c", 0.1401, 0.5058, 0.8651], ["Cl", "4c", 0.1447, 0.343, 0.353], ["Cl", "4c", 0.1457, 0.8372, 0.8507]], "relaxed_in": "r²SCAN+U+rVV10 (U = 2.5 eV on Fe)", "starting_structure": "a calculated one from the Alexandria database"}, "values": {"sites": {"Au1": {"isomer_shift_mm_per_s": null, "quadrupole_splitting_mm_per_s": -3.05, "Vzz_1e21_V_per_m2": -27.3, "asymmetry": 0.55, "Vzz_axis": "towards a neighbouring Cl", "contact_hyperfine_field_T": null}, "Au2": {"isomer_shift_mm_per_s": null, "quadrupole_splitting_mm_per_s": -3.73, "Vzz_1e21_V_per_m2": -34.9, "asymmetry": 0.21, "Vzz_axis": "towards a neighbouring Cl", "contact_hyperfine_field_T": null}}}, "ground_state": {"method": "r²SCAN+U+rVV10", "program": "dft", "energy_above_hull_meV_per_atom": 130, "magnetic_order": "ferrimagnetic", "kind_of_order_is_decided_in_this_method": false}, "notes_on_the_results": {"notes": ["The parameters are for atoms at rest. Velocities are for the γ ray of 77.3 keV. They are calculated without the U, on the structure and in the magnetic order that r²SCAN+U+rVV10 gave. The splitting has the sign of eQVzz, for the ground level's tabulated quadrupole moment Q of +547 mb (Stone, IAEA, INDC(NDS)-0833, 2021). A site's number counts its element's sites in the structure's order.", "At Au1 the isomer shift comes out as −1.93 mm/s.", "At Au1 the calculation gives a contact hyperfine field of +74.7 T, counted as positive along the crystal's net spin moment.", "At Au2 the isomer shift comes out as −0.71 mm/s.", "At Au2 the calculation gives a contact hyperfine field of −38.2 T, counted as positive along the crystal's net spin moment.", "By Löwdin's projections in the DFT code, Au1's d orbitals hold 9.70 electrons, and dxy + dx²−y² − (dxz + dyz)/2 − dz² is +0.23, with z along the axis of Vzz; Au2's d orbitals hold 9.70 electrons, and dxy + dx²−y² − (dxz + dyz)/2 − dz² is +0.25, with z along the axis of Vzz. These counts move charge from anions to cations, so they compare only between sites with like neighbours, and to about 0.03 electron. A positive imbalance makes Vzz more positive, but uneven p orbitals, which aren't counted, often outweigh it.", "The isomer shift is against a source in Pt, from the density at the nucleus by a straight line that is fitted to the measured shifts of 12 sites. It misses those by nearly a fifth of their range, so the shift isn't given as a value.", "By the DFT code in r²SCAN+rVV10 the crystal is a metal, with moments of up to 3.66 μB, so these values are of another state than the DFT code's in r²SCAN+U+rVV10.", "The remaining notes are on the crystal's structure and ground state.", "The crystal's relaxation moved far from the starting structure.", "The crystal's relaxation began in space group C2/c with 18 atoms in the primitive cell, and didn't keep that symmetry.", "The magnetic order is undecided, since the lowest states are too close to rank with confidence.", "The gap depends on the order: in r²SCAN+U+rVV10 and on the same k-points, another state, with opposed spins and no net moment, has a gap that is 0.07 eV wider.", "The electrons with a U may settle in several states, and this is the lowest that a search found in this cell."]}, "run_times": {"this_property": ["r²SCAN+rVV10 single point with electric field gradients (18 atoms, 448 k-points, spin-polarised): 11 min on 16 vCPUs (Intel Xeon).", "r²SCAN+rVV10 single point with electric field gradients on a coarser k-mesh as a check (18 atoms, 216 k-points, spin-polarised): 3.7 min on 16 vCPUs (Intel Xeon).", "r²SCAN+rVV10 single point, 3 runs (18 atoms, spin-polarised): from 59 s (24 k-points) to 5.6 min (216 k-points) on 16 vCPUs (Intel Xeon), summing to 11 min.", "Together these used 6.8 vCPU-hours."]}}